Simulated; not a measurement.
{"formula": "Mn2AuGe2", "space_group": "Pmma", "property": "orbital make-up of the electronic states", "method": {"name": "r²SCAN, with Löwdin's projections of the states", "program": "our DFT code", "known_error": "In our tests on 61 crystals, our DFT code and VASP agreed within 0.05 eV on a centre and 1 point on a share nine times in ten, but another choice of orbitals often changes a share by 10 to 60% of itself, and typically moves a centre by 0.1 eV, or by 0.3 for an early metal's d and 0.7 for a metal's p."}, "notes": ["Our DFT code projects the states on free atoms' orbitals, made orthogonal by Löwdin's method, and our own script averages over energy, so counts and shares are approximate.", "A shell's centre is the mean energy of the middle 80% of its filled states, over all its element's atoms, and its marks are the means around their 10% and 90% points. Its count includes its share of the bonds, so a formally empty shell has one too.", "Energies are from the Fermi level, and states are counted down to −12 eV, or −17 for Ge 4s and Ge 4p. A shell may have gaps between its marks, so its centre is a mean and needn't be a level. Weight in a distant band can pull a mark far out, and the centre too.", "Densities of states are of both spins, and are converged to about 5%, except beside narrow peaks and in dips. Those at the Fermi level are averaged over about 0.1 eV, so beside a steep edge they take in its tail.", "The rest of the states lies in shells that aren't named, such as most elements' outer s, or in no orbital, as between the atoms. Most metals' empty p shells aren't projected on, so their neighbours' counts and shares take in part of that weight.", "These states are calculated without spin–orbit coupling, which would split Au 5d.", "The remaining notes are on the crystal's structure and ground state.", "r²SCAN can give a metal moments that are too large, or that the real one lacks, and can choose the wrong order.", "r²SCAN's large moments on Mn made several metals' volumes over 5% too large in our tests."], "caution": "The crystal's structure or ground state is in some doubt; see the notes after the results.", "values": {"filled_shells": {"Mn 3d": {"electrons_per_atom": 5.7, "centre_eV": -2.93, "lower_mark_eV": -5.0, "upper_mark_eV": -0.9}, "Au 5d": {"electrons_per_atom": 9.6, "centre_eV": -5.15, "lower_mark_eV": -6.8, "upper_mark_eV": -3.1}, "Ge 4s": {"electrons_per_atom": 1.6, "centre_eV": -8.9, "lower_mark_eV": -10.9, "upper_mark_eV": -3.4}, "Ge 4p": {"electrons_per_atom": 3.1, "centre_eV": -3.57, "lower_mark_eV": -7.0, "upper_mark_eV": -0.8}}, "states_at_the_fermi_level_per_eV_per_atom": 0.37, "mean_states_per_eV_per_atom_in_ranges_from_the_fermi_level": {"−1.5 to 0 eV": 0.49, "−0.3 to 0 eV": 0.37, "0 to 0.3 eV": 0.4, "0 to 1.5 eV": 0.58}, "shares_at_the_fermi_level_percent": {"Mn 3d": 48, "Ge 4p": 32, "Au 5d": 5, "Ge 4s": 5, "the rest": 10}, "states_at_the_fermi_level_per_eV_per_atom_of_its_element": {"Mn 3d": 0.44, "Au 5d": 0.094, "Ge 4s": 0.046, "Ge 4p": 0.3}}, "structure": {"cell": {"a": 5.356, "b": 4.19, "c": 7.284}, "sites": [["Mn", "2a", 0, 0, 0], ["Mn", "2e", 0.25, 0, 0.3275], ["Au", "2d", 0, 0.5, 0.5], ["Ge", "2e", 0.25, 0, 0.6978], ["Ge", "2f", 0.25, 0.5, 0.0953]], "relaxed_in": "r²SCAN", "starting_structure": "a calculated one from the Open Quantum Materials Database"}, "ground_state": {"method": "r²SCAN", "program": "our DFT code", "energy_above_hull_meV_per_atom": 132, "magnetic_order": "ferrimagnetic"}, "notes_on_the_results": {"notes": ["Within 1.5 eV of the Fermi level the density of states, per eV and atom and averaged over about 0.1 eV, is highest (0.83) at +1.35 eV. Within 1.5 eV of the Fermi level it is lowest (0.35) at −0.10 eV.", "The remaining notes are on the crystal's structure and ground state.", "In its magnetic order, a distortion shifts atoms by up to 0.03 Å, which is averaged out in the structure that is given."]}, "run_times": {"this_property": ["Our DFT code, r²SCAN single point with density of states (10 atoms, 315 k-points, 1,728-point k-mesh for the density of states, spin-polarised): 3.0 min on 16 vCPUs (Intel Xeon)."]}}